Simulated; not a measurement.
{"formula": "Nb2CoSi2", "space_group": "Immm", "property": "surface energy and work function", "of": {"face": "(1 1 2)", "termination": "Si, with Nb at 0.33 Å beneath it as cut"}, "method": {"name": "r²SCAN on a slab", "program": "dft", "known_error": "In our r²SCAN tests on four faces of Fe and Ni, work functions were 0.25 to 1.0 eV too low, and Fe's mean surface energy matched measurement; other magnets' are untested."}, "notes": ["The slab was started in the crystal's magnetic order, and no other was tried at the face.", "The surface stress is rough: in our test on one face of a metal, it went from 0.8 to 1.9 N/m with the mesh and the thickness.", "The moments are sizes, for each element's outermost atoms, however deep those lie. Each is within a sphere whose radius is about 0.4 of its atom's shortest bond, so a change in that bond at the face changes the value by that alone.", "The cut breaks 20.0 Nb–Si (2.67 Å), 13.3 Nb–Co (2.94 to 2.96 Å), 10.0 Nb–Nb (3.14 to 3.18 Å), 6.7 Co–Si (2.23 Å) and 3.3 Si–Si (2.64 Å) bonds per nm², for the two new faces together.", "The slab is bare and stoichiometric. A learned potential (PET-OMat) chose its cut and starting positions, from which r²SCAN relaxed it. A reconstruction may have been missed, and no other thickness was tried."], "caution": "Some of these results are doubtful; see the notes after them.", "values": {"surface_energy_J_per_m2": 2.4, "work_function_eV": 4.47, "tensile_surface_stress_averaged_over_directions_N_per_m": 1.4, "outer_atoms_move_out_from_slab_middle_A": {"Si": 0.08}, "moment_within_spheres_of_topmost_atoms_μB": {"Co": 1.31}, "their_moment_within_spheres_in_the_crystal_μB": {"Co": 0.41}}, "structure": {"cell": {"a": 3.596, "b": 5.021, "c": 7.777}, "sites": [["Nb", "4i", 0, 0, 0.2983], ["Co", "2b", 0, 0.5, 0.5], ["Si", "4g", 0, 0.2631, 0]], "relaxed_in": "r²SCAN", "starting_structure": "a guess, made by putting other elements into another crystal's structure, and relaxing or resizing it with learned potentials", "slab": {"atoms": 25, "thickness_A": 11.7, "surface_cell": {"a": 4.97, "b": 6.18, "gamma": 101.6}}}, "ground_state": {"method": "r²SCAN", "program": "dft", "energy_above_hull_meV_per_atom": 0, "magnetic_order": "ferromagnetic", "kind_of_order_is_decided_in_this_method": false}, "notes_on_the_results": {"notes": ["Those differ slightly, which adds to the error of any difference between the runs, and can by itself fail a check.", "The remaining notes are on the crystal's structure and ground state.", "The magnetic order is undecided, since the lowest states are too close to rank with confidence. DFT often gives a metal weak moments that the real one lacks, so this one's may not be real."]}, "run_times": {"this_property": ["The learned potential PET-OMat, first guess at the structure, which DFT may not use (5 atoms): 20 s on 4 vCPUs (AMD EPYC).", "The learned potential PET-OMat, screening and relaxations of candidate slabs, 3 runs (at most 96 atoms): from 22 s (1 face) to 2.2 min (12 faces) on 16 vCPUs, summing to 3.1 min.", "r²SCAN relaxation in a fixed cell, 2 runs (spin-polarised, cell with vacuum, 5 steps): 32 s (15 atoms, 88 k-points) and 72 s (25 atoms, 48 k-points) on 16 vCPUs (AMD EPYC).", "r²SCAN single point, 6 runs (spin-polarised): from 20 s (5 atoms, 16×16×16 k-mesh) to 3.9 min (25 atoms, 99 k-points, cell with vacuum) on 16 vCPUs, summing to 6.8 min.", "r²SCAN relaxation in a fixed cell, with its SCF unconverged (15 atoms, 121 k-points, spin-polarised, cell with vacuum, 2 steps): 8.4 min on 16 vCPUs (Intel Xeon).", "r²SCAN relaxation in a fixed cell (15 atoms, 121 k-points, spin-polarised, cell with vacuum, 6 steps): 11 min on 32 vCPUs (Intel Xeon).", "Together these used 11 vCPU-hours.", "These runs were for 3 cuts of its faces together."]}}